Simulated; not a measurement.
{"formula": "K3Sr(BO3)2", "space_group": "P-3m1", "property": "Bader charges", "method": {"name": "r²SCAN, with Bader's analysis of the density", "program": "our DFT code", "known_error": "In our tests on over 100 crystals, our DFT code's and VASP's mean charges of an element differed by 0.01 e in the median, and by about 0.3 e at most, in perchlorates, where our DFT code's match a calculation with all the electrons."}, "notes": ["A Bader charge is not an oxidation state: in a salt it's usually smaller, and in an alloy it also counts how the atoms share the space.", "Our own script averages the atoms' charges, and gives any maximum of the density on a bond between two like atoms of a non-metal or metalloid to those atoms.", "Electrons between the atoms, as in an electride, count as an atom's unless the density has a maximum there.", "The remaining notes are on the crystal's structure and ground state.", "r²SCAN can give a metal moments that are too large, or that the real one lacks, and can choose the wrong order."], "caution": "The crystal's structure or ground state is in some doubt; see the notes after the results.", "structure": {"cell": {"a": 5.72, "c": 6.889}, "sites": [["K", "1a", 0, 0, 0], ["K", "2d", "1/3", "2/3", 0.2455], ["Sr", "1b", 0, 0, 0.5], ["B", "2d", "1/3", "2/3", 0.7271], ["O", "6i", 0.1949, 0.8051, 0.727]], "relaxed_in": "r²SCAN", "starting_structure": "a calculated one from the Alexandria database"}, "values": {"mean_charges_e": {"K": 0.86, "Sr": 1.65, "B": 2.4, "O": -1.5}, "mean_basin_volumes_Å3": {"K": 20.5, "Sr": 16.8, "B": 1.7, "O": 18.9}}, "ground_state": {"method": "r²SCAN", "program": "our DFT code", "energy_above_hull_meV_per_atom": 37, "magnetic_order": "ferromagnetic", "kind_of_order_is_decided_in_this_method": false}, "notes_on_the_results": {"notes": ["The remaining notes are on the crystal's structure and ground state.", "The magnetic order is undecided, since a rougher run with opposed spins, which are slight within the atomic spheres, ended near or below parallel spins and wasn't followed up.", "The ground state's Fermi level lies about 0.4 eV below a gap of about 3.4 eV, with 1 hole between them for every 12 atoms. The crystal's carriers and moments are those of holes in its anions' p bands. A functional without exact exchange spreads such holes too far, and so can a hybrid on the same symmetric structure. A real crystal would probably trap them, on single anions or in bonds between two, and not be a magnetic metal."]}, "run_times": {"this_property": ["Our DFT code, r²SCAN single point with Bader charges (12 atoms, 525 k-points, spin-polarised): 40 s on 16 vCPUs (Intel Xeon)."]}}